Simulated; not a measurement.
{"formula": "CdCO3", "space_group": "R-3c", "property": "relaxed structure and ground state", "method": {"name": "LDA", "program": "dft", "in_general": "The crystal is relaxed with density functional theory in a plane-wave PAW code, using LDA, the local density approximation, with spin. DFT starts from a learned potential's guess (PET-MAD or PET-OMat) where that lies near the starting structure, and from the starting structure too where the guess goes far. A few collinear magnetic orders are tried wherever a moment survives, and the relaxation keeps the starting symmetry unless such an order lowers it. All this is at 0 K, for perfectly ordered crystals, without zero-point energy, spin–orbit coupling, a Hubbard U or long-range dispersion forces.", "caveats": ["Its PAW files were made for PBE, and in tests two programs' LDA formation energies typically differed by 0.01 eV per atom, and by 0.02 in oxides."]}, "values": {"volume_Å3_per_atom": 10.91, "density_g_per_cm3": 5.25, "formation_energy_eV_per_atom": -1.612, "band_gap_eV": 2.99, "least_direct_gap_eV": 3.87, "magnetic_order": "none"}, "structure": {"cell": {"a": 4.9, "c": 15.74}, "sites": [["Cd", "6b", 0, 0, 0], ["C", "6a", 0, 0, 0.25], ["O", "18e", 0.2615, 0, 0.25]], "relaxed_in": "LDA", "starting_structure": "a measured one from the Crystallography Open Database", "before_relaxation": {"space_group": "R-3c", "cell": {"a": 4.92, "c": 16.298}, "sites": [["Cd", "6b", 0, 0, 0], ["C", "6a", 0, 0, 0.25], ["O", "18e", 0.2614, 0, 0.25]]}}, "measured": ["Measured at an unlisted temperature: a = 4.920 Å and c = 16.298 Å (American Mineralogist 46, 1283, 1961; COD 9000100). The relaxed volume is 4.2% smaller. In the measured cell, the relaxed fractional coordinates put every atom within 0.01 Å of its measured place."], "notes_on_the_results": {"notes": ["Relaxed CdCO₃: space group R-3c, 10 atoms in the primitive cell, 10.91 Å³ per atom, 5.25 g/cm³", "Neighbours: Cd has 6 O at 2.26 Å [CdO₆ octahedron]. C has 3 O at 1.28 Å. O has 1 C at 1.28 Å and 2 Cd at 2.26 Å. The shortest Cd–Cd distance is 3.86 Å.", "Formation energy: −1.612 eV per atom, from hcp Cd (space group P6_3/mmc), graphite (space group P6_3/mmc) and O₂ molecules.", "Magnetism: no moments survive from a start with parallel spins.", "Band gap (LDA): 2.99 eV, indirect, from the zone-boundary point k = (0, 0.5, 1) to Γ. The least direct gap is 3.87 eV, at Γ. Here k is in the reciprocal axes of the conventional cell."]}, "run_times": {"this_calculation": ["LDA single point, 2 runs (10 atoms): 3 s (432 k-points) and 5 s (108 k-points, spin-polarised) on 4 vCPUs (AMD EPYC).", "LDA relaxation (10 atoms, 108 k-points, 5 steps): 10 s on 4 vCPUs (AMD EPYC).", "LDA single point with band energies, 3 runs (10 atoms, 108 k-points): from 2 s (bands at 19 k-points) to 5 s (bands at 90 k-points) on 4 vCPUs (AMD EPYC), summing to 10 s.", "Together these used 1.9 vCPU-minutes."]}}